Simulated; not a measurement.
{"what": "the O 1s and Ga 2p XPS lines at a defect", "defect": "a dangling bond on Ga, backed by three N", "passivant": "OH", "place": "0.7 Å into the GaN from interface 1, the Ga face, (0001), of GaN under SiO₂", "stack": "SiO₂ on the polar faces of GaN", "series": ["XPS lines: one dangling bond's passivants (at H155, a dangling bond on Ga, backed by three N) in a stack of SiO₂ on the polar faces of GaN, by the passivant"], "model": "The clean cell has 266 atoms and is 11.5 × 11.5 Å in the plane. It repeats 12 Å of GaN and 13 Å of amorphous SiO₂, with no vacuum. In the plane the GaN has r²SCAN's lattice constant (a = 3.184 Å). The film is one small, fully bonded network of about 2.3 g/cm³, which stands in for the glass. Interface 1 has 12 Ga–O bonds to the film. Interface 2 has seven N–Si and four N–Ga bonds to the film, with four Ga atoms in the film beside it. Both faces' bonding was chosen by counting electrons, to fill every bond and to offset the crystal's polarisation. The cell has one threefold Ga atom and three threefold O atoms. The cell is one of 48 networks that were annealed by switching bonds under a model of springs, with six H atoms on chosen sorts of site. The learned potential PET-MAD relaxed the lowest, and r²SCAN chose among eight for a low energy, a clean gap, a small field in the channel and a usual density. The cell was aged until 47 anneals and pushes with PET-MAD proposed nothing that r²SCAN put 0.01 eV lower. r²SCAN then relaxed its atoms and its period. A real interface has many local structures, and this is only one.", "method": "XPS binding energies by ΔSCF in VASP 6.6.1, with plane waves to 420 eV and PAW potentials, in the screened hybrid HSE06, the meta-GGA r²SCAN and the GGA PBEsol, each self-consistent. A binding energy is the total energy with one core electron taken from one atom, less the ground state's, with the atoms held. The valence electrons relax about the hole. The hole is spherical and has no spin, and the other core electrons are frozen, so there are no multiplets, spin–orbit splittings, satellites or widths. The structures were relaxed beforehand in our DFT code's HSE06. The runs have the one k-point (¼, ¼, ¼). The electron leaves the cell, and the hole's periodic images are removed by this study's own solution of Komsa and Pasquarello's model, with the layers' calculated optical permittivities. That leaves a lone hole at its nearest interface, with the thick layer on each side going on for ever, and with any layer of under 8.5 Å between them as it is. No layer has free carriers. The defect has the lowest form that a search found near its site, from starts that were built by rule or proposed by learned potentials. It's named as it was built, and its bonds show what it became. Only a few of the added and near atoms have a hole. Most near ones were picked for a bond to an added atom or for the largest change of their potential in our DFT code, so they aren't typical. Each charge has the spin that a search for lower electronic states found in our DFT code, and keeps it with the hole. Of the charges that stayed at the defect, those given are up to three that HSE06 has lowest as the Fermi level crosses the gap of GaN, with the one at its top, and the neutral one of a bare O vacancy. None under −4 was tried, and those over +4 only for some impurities and added protons. The defect's own images are removed by that model too, with static permittivities, and its cell is lined up with the clean stack at the far atoms. The PAW files are Ga_d, H, N, O and Si_GW. VASP's warning from BRMIX comes once, as a charged cell's run starts from neutral atoms' densities, and is harmless there. Where mixing didn't settle, a run went on by direct minimisation, and any error from FEXCP is that first try's.", "known_errors": "Against measurements, this study's HSE06 values (r²SCAN's at metals) were off on average by 0.32 eV (28.4%) in 55 shifts of atoms at interfaces or defects (with the right sign in 50 of the 51 of 0.3 eV or more), 0.33 eV (12.1%) in 16 shifts between layers (with the right sign in 16 of the 16 of 0.3 eV or more) and 0.42 eV (42% of a typical shift of 1 eV) in 38 lines counted from another element's or from a metal's Fermi level. Our marks are 25% with nine right signs in ten for each of the first two groups, and 0.5 eV for the third. By those, the first misses. Without GeO₂'s values, whose miss led us to change Ge's PAW file, the first group was 0.29 eV (26.6%) off, and the first misses. 49 more measured values have no calculated one. A measured peak's assignment to a bonding is itself often inferred, and some were measured on another shell, as Ga's and Ge's 3d. Of the shifts in the first two groups, O's 12 were 0.50 eV (32.1%) off; Ga's 6 were 0.39 eV (55%) off, too small. As a test of the frozen core, HSE06's shifts between gas molecules were set against all-electron ΔSCF in PySCF: O 1s was, on average over 15 shifts, 0.02 eV (1%) off; Ga 2p was, on average over 2 shifts, 0.08 eV (5%) too large. In r²SCAN, a cell of twice the area moved six shifts in three clean stacks by up to 0.04 eV (4% of a shift of 1 eV), and a 4 × 4 mesh of k-points by up to 0.01. A shift between two layers includes this model's interface dipole. Its error can only be judged from the band offsets, which have the functional's own error too. In our DFT code's HSE06 its barrier for holes from GaN into amorphous SiO₂, at its (0001) face, is 1.16 eV (53%) under the median of 4 laboratories' measurements, which span 1.4 eV. In our DFT code's HSE06 its barrier for holes from GaN into amorphous SiO₂, at its (000-1) face, is 1.60 eV (60%) under the median of 2 laboratories' measurements, which span 1.1 eV. Over this study's defects the size checks average 0.02, 0.03 and 0.07 eV at charges 0, ±1 and ±2 (about 9, 3 and 6% of the initial-state changes), though far-reaching forms have none. At ±3 and ±4, where few have one, the correction for the defect's images averages 0.4 eV (25%). No higher charge has one, so those are the least sure. ", "conventions": "A shift is positive where the binding energy is higher, and counts from a layer's mean line in the clean stack: O 1s from that of the amorphous SiO₂ and Ga 2p from that of the GaN. A mean line is that of the layer's regular inner atoms, with their mean initial state and the mean screening of up to three of them. A shift's initial-state part is that of the core's Kohn–Sham level in the ground state, and its final-state part is the rest, which comes from how the hole is screened. Each binding energy is calculated as a difference from the same line in a gas, and put on an absolute scale by the measured O 1s at 539.9 eV in H₂O (as given in Huang, J. Chem. Theory Comput., 20, 7990, 2024). A shift uses no measured value. The valence edge of GaN is its bulk's, at the layer's middle in the clean stack, in each functional's own bands, and a crystal's includes spin–orbit coupling. Its distance from this cell's last filled level is our DFT code's, with r²SCAN's for PBEsol. A measurement from the Fermi level is higher by that level's height over the edge. An IAO charge is an atom's charge in our DFT code's intrinsic atomic orbitals, in HSE06, without the hole. Atoms keep their numbers in the clean stack. A depth counts from the plane that divides two layers, which an interface's own atoms can lie on either side of. Interface 1 is the Ga face, (0001), of GaN under SiO₂. Interface 2 is the N face, (000-1), of GaN under SiO₂. Added atoms follow the last. A change is an atom's binding energy with the defect, less its own in the clean stack. Places in Å count from the defect's centre, with z across the layers.", "mean_lines_of_the_clean_stack": [{"line": "Ga 2p", "layer": "GaN", "inner_atoms": 45, "of_which_a_hole_counts_in_the_mean": 1, "shift_eV": "the zero", "Ga 2p binding energy from the valence edge of GaN, less that of gaseous GaCl₃ from the vacuum, eV": {"HSE06": -11.11, "r²SCAN": -10.52, "PBEsol": -10.16}, "standard_deviation_of_their_initial_state_shifts_in_PBEsol_eV": 0.11, "slope_of_the_layer's_initial_state_shifts_along_z_in_PBEsol_eV_per_nm": -0.02, "part of the line that is screening by the other layers, in the continuum model, eV": 0.05}, {"line": "O 1s", "layer": "amorphous SiO₂", "inner_atoms": 36, "of_which_a_hole_counts_in_the_mean": 3, "shift_eV": "the zero", "O 1s binding energy from the valence edge of GaN, eV": {"HSE06": 529.62, "r²SCAN": 530.25, "PBEsol": 530.56}, "standard_deviation_of_their_initial_state_shifts_in_PBEsol_eV": 0.16, "slope_of_the_layer's_initial_state_shifts_along_z_in_PBEsol_eV_per_nm": 0.08, "part of the line that is screening by the other layers, in the continuum model, eV": -0.13}], "the_same_atoms_in_the_clean_stack": [{"atom": "Ga141", "place": "0.7 Å into the GaN from interface 1", "bonds_angstrom": {"H155": 1.531, "N125": 1.94, "N123": 1.964, "N126": 1.987}, "iao_charge": 0.65, "Ga 2p shift, eV": {"HSE06": -0.6, "r²SCAN": -0.56, "PBEsol": -0.55}, "parts_of_PBEsol's_shift_eV": {"initial_state": -0.6, "final_state": 0.05}}, {"atom": "O152", "place": "0.6 Å into the amorphous SiO₂ from interface 1", "bonds_angstrom": {"Si201": 1.635, "Ga148": 1.943, "Ga149": 2.104}, "bond_angles_degrees": [90, 121, 127], "iao_charge": -0.81, "O 1s shift, eV": {"HSE06": -0.69, "r²SCAN": -0.75, "PBEsol": -0.71}, "parts_of_PBEsol's_shift_eV": {"initial_state": 0.58, "final_state": -1.29}}], "with_the_defect": [{"charge": "0", "net_spin_moment_mu_B": 0, "Fermi levels at which our DFT code's HSE06 has it lowest of the charges that stayed at the defect, in eV over the valence edge of GaN where that layer comes nearest, in a gap of 3.21 eV": [0.0, 3.21], "place": "0.4 Å into the amorphous SiO₂ from interface 1", "new_bonds_angstrom": {"Ga141–O267": 2.01, "Ga149–O267": 1.99, "O267–H268": 0.97}, "broken_bonds_angstrom": {"Ga149–O152": 3.09}, "atoms_with_a_hole": [{"atom": "O267", "which": "added", "place": "0.6 Å into the amorphous SiO₂ from interface 1", "bonds_angstrom": {"H268": 0.966, "Ga149": 1.989, "Ga141": 2.01}, "bond_angles_degrees": [91, 113, 114], "iao_charge": -0.7, "O 1s shift, eV": {"HSE06": -0.15, "r²SCAN": -0.2, "PBEsol": -0.23}, "parts_of_PBEsol's_shift_eV": {"initial_state": 0.92, "final_state": -1.15}}, {"atom": "Ga141", "which": "bonded to the added O", "place": "0.8 Å into the GaN from interface 1", "bonds_angstrom": {"N123": 1.918, "N126": 1.937, "N125": 1.942, "O267": 2.01}, "iao_charge": 0.97, "Ga 2p shift, eV": {"HSE06": 0.52, "r²SCAN": 0.46, "PBEsol": 0.43}, "parts_of_PBEsol's_shift_eV": {"initial_state": 0.18, "final_state": 0.25}, "change_eV": {"HSE06": 1.11, "r²SCAN": 1.02, "PBEsol": 0.98}, "parts_of_PBEsol's_change_eV": {"initial_state": 0.78, "final_state": 0.2}}, {"atom": "O152", "which": "2.5 Å from the defect's centre", "place": "0.9 Å into the amorphous SiO₂ from interface 1", "bonds_angstrom": {"Si201": 1.604, "Ga148": 1.822}, "bond_angles_degrees": [126], "iao_charge": -0.88, "O 1s shift, eV": {"HSE06": -1.25, "r²SCAN": -1.28, "PBEsol": -1.25}, "parts_of_PBEsol's_shift_eV": {"initial_state": -0.28, "final_state": -0.97}, "change_eV": {"HSE06": -0.55, "r²SCAN": -0.53, "PBEsol": -0.54}, "parts_of_PBEsol's_change_eV": {"initial_state": -0.86, "final_state": 0.32}}], "near_atoms_angstrom": {"O267": [-0.38, 0.44, 0.21], "H268": [-0.54, -0.16, 0.94], "Ga141": [0.92, -0.27, -1.15], "Ga149": [-1.84, 0.42, -1.15], "N123": [-0.7, -0.9, -1.97], "O152": [-1.2, -2.1, 0.53], "N126": [1.54, 1.47, -1.73], "Ga142": [0.29, 2.75, -0.9], "O219": [2.25, 0.61, 1.84], "O154": [0.99, 2.76, 0.78], "Ga148": [-1.18, -2.61, -1.22], "N135": [-1.46, 2.25, -1.68], "N125": [2.33, -1.53, -1.6], "Si178": [1.7, 2.13, 2.06], "O260": [-2.48, -0.69, 2.37], "Si201": [-2.49, -2.08, 1.49], "Ga108": [-0.69, -0.85, -3.83], "Ga138": [1.88, -3.37, -1.02], "Ga111": [1.52, 1.47, -3.69], "N96": [1.1, -0.3, -4.36], "Ga110": [2.38, -1.56, -3.59]}, "PBEsol's initial-state changes of the near atoms' lines, with no hole, eV": {"Ga141 2p": 0.78, "Ga149 2p": -0.17, "N123 1s": -0.02, "O152 1s": -0.86, "N126 1s": 0.14, "Ga142 2p": -0.03, "O219 1s": 0.35, "O154 1s": 0.01, "Ga148 2p": -0.56, "N135 1s": -0.26, "N125 1s": 0.52, "Si178 2p": 0.11, "O260 1s": 0.01, "Si201 2p": -0.3, "Ga108 2p": 0.01, "Ga138 2p": 0.04, "Ga111 2p": 0.07, "N96 1s": 0.09, "Ga110 2p": 0.24}}], "agreement_of_the_functionals_on_the_changes": {"margin": 0.1, "all methods": {"on_each_atom's_sign": {"agree": 2, "disagree": 0}, "on_each_pair's_order": {"agree": 1, "disagree": 0}}, "r²SCAN against HSE06": {"on_each_atom's_sign": {"agree": 2, "disagree": 0}, "on_each_pair's_order": {"agree": 1, "disagree": 0}, "mean_difference": -0.035, "mean_absolute_difference_as_percent_of_the_mean_size": 6.6, "mean_absolute_difference_in_changes_between_atoms_as_percent_of_their_mean_size": 6.6}, "PBEsol against HSE06": {"on_each_atom's_sign": {"agree": 2, "disagree": 0}, "on_each_pair's_order": {"agree": 1, "disagree": 0}, "mean_difference": -0.06, "mean_absolute_difference_as_percent_of_the_mean_size": 8.4, "mean_absolute_difference_in_changes_between_atoms_as_percent_of_their_mean_size": 8.4}}, "median minutes for one hole on 32 CPUs, with each functional starting from the last one's orbitals": {"PBEsol": 6.1, "r²SCAN": 6.5, "HSE06": 60.0}, "run_times": ["single points of the ground state in VASP, in PBEsol, then r²SCAN, then HSE06, 2 runs (266 to 267 atoms): 3,336 to 4,218 s each on 32 vCPUs (Intel Xeon).", "single points with a core hole in VASP, in PBEsol, then r²SCAN, then HSE06, 9 runs (266 to 267 atoms): 2,601 to 5,845 s each on 32 vCPUs (AMD EPYC, Intel Xeon)."]}